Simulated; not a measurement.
{"formula": "Mg2Zn3SeS4", "space_group": "I-4m2", "property": "dielectric response", "method": {"name": "r²SCAN perturbation theory, at 0 K", "program": "dft", "known_error": "In our tests against measurements, in r²SCAN, electronic permittivities of main-group and closed-shell compounds were typically 4% too high (65 crystals), and static ones under 20 were 4% off (85, mostly measured at room temperature)."}, "notes": ["The indices and the reflectance, at normal incidence, hold well below the gap and above the vibrations, and the polarisability is by Clausius and Mossotti's relation. A single permittivity is a mean over directions, and the single index and the reflectance follow from the mean electronic permittivity. The principal indices are listed lowest first, and the birefringence is their spread.", "Tensors have x along a and y in the plane of a and b, and a Born tensor is that of the atom at its site's listed position, with a row for each direction of the field. An element's sites are numbered in the structure's order.", "The listed frequencies are harmonic, at Γ and transverse, with each degenerate set given once. Stability away from Γ wasn't calculated.", "The static permittivity is for a cell that keeps its shape, so it leaves out any part from a piezoelectric strain.", "The remaining notes are on the crystal's structure and ground state.", "The gap in r²SCAN is typically 20 to 30% too narrow, by our tests."], "structure": {"cell": {"a": 3.917, "c": 27.898}, "sites": [["Mg", "4e", 0, 0, 0.1925], ["Zn", "2a", 0, 0, 0], ["Zn", "4e", 0, 0, 0.4066], ["Se", "2c", 0, 0.5, 0.25], ["S", "4f", 0, 0.5, 0.0467], ["S", "4f", 0, 0.5, 0.6403]], "relaxed_in": "r²SCAN", "starting_structure": "a calculated one, made by putting other elements into a structure from the Materials Project or the Crystallography Open Database and relaxing it with the learned potential PET-OMat"}, "values": {"static_permittivity": 7.78, "electronic_permittivity": 4.81, "ionic_permittivity": 2.97, "refractive_index": 2.19, "principal_refractive_indices": [2.173, 2.204, 2.204], "birefringence": 0.031, "reflectance_below_the_gap": 0.14, "electronic_polarisability_Å3_per_formula_unit": 28.6, "static_permittivity_tensor": [[7.91, 0, 0], [0, 7.91, 0], [0, 0, 7.51]], "electronic_permittivity_tensor": [[4.86, 0, 0], [0, 4.86, 0], [0, 0, 4.72]], "born_charges_e": [{"site": "Mg", "mean": 1.95, "tensor": [[1.8, 0, 0], [0, 1.8, 0], [0, 0, 2.26]]}, {"site": "Zn1", "mean": 1.95, "tensor": [[2.07, 0, 0], [0, 2.07, 0], [0, 0, 1.71]]}, {"site": "Zn2", "mean": 1.98, "tensor": [[2.1, 0, 0], [0, 2.09, 0], [0, 0, 1.76]]}, {"site": "Se", "mean": -1.91, "tensor": [[-1.76, 0, 0], [0, -1.76, 0], [0, 0, -2.22]]}, {"site": "S1", "mean": -1.94, "tensor": [[-2.05, 0, 0], [0, -2.05, 0], [0, 0, -1.71]]}, {"site": "S2", "mean": -2.02, "tensor": [[-1.78, 0, 0], [0, -2.23, 0], [0, 0, -2.04]]}], "infrared_active_frequencies_cm-1": [60, 68, 90, 103, 113, 183, 260, 275, 278, 284, 286, 298, 343, 372], "permittivity_that_each_adds": [0.06, 0.0, 0.0, 0.0, 0.03, 0.02, 0.71, 0.24, 0.73, 0.25, 0.48, 0.03, 0.25, 0.17], "other_optical_frequencies_cm-1": [118, 258, 319, 401], "highest_polar_longitudinal_frequency_cm-1": 406}, "ground_state": {"method": "r²SCAN", "program": "dft", "energy_above_hull_meV_per_atom": 41, "magnetic_order": "none"}, "notes_on_the_results": {"notes": ["Of the 2.97 that the ions add to the mean permittivity, 0.73 comes from the vibration at 278 cm⁻¹ (kinetic energy 61% S, 19% Zn and 15% Mg), 0.71 from that at 260 cm⁻¹ (64% S and 26% Zn) and 0.48 from that at 286 cm⁻¹ (55% S, 21% Mg and 17% Zn). The polar vibrations' mean frequency, weighted by what each adds and taken over inverse squares, is 281 cm⁻¹. That leaves out those under 183 cm⁻¹, which together add only 0.10.", "The lowest optical vibration's kinetic energy is 48% Se, 25% Zn, 16% Mg and 11% S, and the highest one's 66% Mg and 33% S."]}, "run_times": {"this_property": ["r²SCAN DFPT Γ-point phonons, permittivity and Born charges with their ground state (10 atoms, 81 k-points, further k-points of its own for the field's response): 51 s on 4 vCPUs (AMD EPYC 9R45)."]}}